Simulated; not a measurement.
{"formula": "C8H16CuN8Pt", "space_group": "P-1", "property": "effective masses", "method": {"name": "r²SCAN+rVV10 without spin–orbit coupling or phonons, as the bare bands' conductivity masses, averaged over each edge's carriers at 300 K", "program": "The DFT code and BoltzTraP2 26.3.1", "known_error": "We have no test on magnets or on bands as narrow as its electrons' and holes', whose masses depend strongly on the functional, and whose real carriers often hop as small polarons."}, "notes": ["A carrier's mass is the harmonic mean over directions.", "The distance to the next band is the least at one k-point, among the states within 0.1 eV of the edge.", "A density-of-states mass is that of one band with both spins which would hold as many carriers.", "The moments are held in their order, which a real crystal may have lost at 300 K. Another order, even of nearly the same energy, can halve or double a heavy mass.", "Values are capped at 50 mₑ. A heavier mass is only rough, and the interpolation's noise can make it far too light.", "Coordinates of k are in the reciprocal axes of the conventional cell.", "The remaining notes are on the crystal's structure and ground state.", "Without a U, the gap in r²SCAN+rVV10 of a compound with moments on an open d shell can be several times too narrow.", "r²SCAN+rVV10 can choose the wrong magnetic order, or give one to a crystal that really has none."], "caution": "Some of these results are doubtful; see the notes after them.", "values": {"electron_mass_mₑ": 27, "electron_masses_by_direction_mₑ": {"at 8° from b": 13, "at 19° from the normal to the ab plane": 32, "at 12° from the normal to the bc plane": "over 50"}, "electron_density_of_states_mass_mₑ": 7.7, "effective_density_of_conduction_states_at_300_K_per_cm3": 5.3e+20, "conduction_bottom_at": "zone-boundary point k = (0, 0, 0.5)", "distance_to_the_next_conduction_band_of_its_spin_eV": 0.69, "distance_to_the_conduction_bottom_of_the_other_spin_eV": 0.75, "hole_mass_mₑ": 28, "hole_masses_by_direction_mₑ": {"at 22° from [01−1]": 14, "at 7° from [1−1−1]": 31, "at 26° from [111]": "over 50"}, "hole_density_of_states_mass_mₑ": 11, "effective_density_of_valence_states_at_300_K_per_cm3": 8.6e+20, "valence_top_at": "zone-boundary point k = (0.5, −0.5, 0)", "distance_to_the_next_valence_band_of_its_spin_eV": 0.95, "distance_to_the_valence_top_of_the_other_spin_eV": 0.43}, "structure": {"cell": {"a": 6.407, "b": 6.986, "c": 8.009, "alpha": 106.79, "beta": 91.11, "gamma": 106.89}, "sites": [["Cu", "1a", 0, 0, 0], ["Pt", "1h", 0.5, 0.5, 0.5], ["C", "2i", 0.2219, 0.0623, 0.7051], ["C", "2i", 0.2942, 0.2728, 0.8469], ["C", "2i", 0.2699, 0.5836, 0.397], ["C", "2i", 0.3996, 0.2291, 0.3097], ["N", "2i", 0.1125, 0.2801, 0.9563], ["N", "2i", 0.1329, 0.6219, 0.3274], ["N", "2i", 0.1572, 0.8977, 0.7924], ["N", "2i", 0.3399, 0.0749, 0.1917], ["H", "2i", 0.0108, 0.7022, 0.1151], ["H", "2i", 0.0709, 0.7567, 0.705], ["H", "2i", 0.0774, 0.052, 0.6246], ["H", "2i", 0.1581, 0.4028, 0.0695], ["H", "2i", 0.2959, 0.8793, 0.8409], ["H", "2i", 0.3339, 0.4006, 0.7882], ["H", "2i", 0.3511, 0.0418, 0.6211], ["H", "2i", 0.4393, 0.2862, 0.9291]], "relaxed_in": "r²SCAN+rVV10", "starting_structure": "a measured one from the Crystallography Open Database"}, "ground_state": {"method": "r²SCAN+rVV10", "program": "dft", "energy_above_hull_meV_per_atom": 154, "magnetic_order": "ferromagnetic", "kind_of_order_is_decided_in_this_method": false}, "notes_on_the_results": {"notes": ["Electrons, whose edge lies at the zone-boundary point k = (0, 0, 0.5): 13.4 mₑ at 8° from b, 31.8 at 19° from the normal to the ab plane and 150 at 12° from the normal to the bc plane, with a harmonic mean of 26.6. Their density-of-states mass, that of one band with both spins which would hold as many carriers as all their valleys do, is 7.67 mₑ. At the edge's own wavevector, the next band of its spin lies 1.03 eV higher. Among the states within 0.1 eV of the edge, that vertical distance falls to about 0.69 eV. The other spin's edge lies about 0.75 eV higher.", "Holes, whose edge lies at the zone-boundary point k = (0.5, −0.5, 0): 13.6 mₑ at 22° from [01−1], 31.1 at 7° from [1−1−1] and 310 at 26° from [111], with a harmonic mean of 27.5. Their density-of-states mass, that of one band with both spins which would hold as many carriers as all their valleys do, is 10.5 mₑ. At the edge's own wavevector, the next band of its spin lies 1.03 eV lower. Among the states within 0.1 eV of the edge, that vertical distance falls to about 0.95 eV. The other spin's edge lies about 0.43 eV lower.", "The gap of these bands, 1.78 eV, is well under HSE06's, 3.94, but HSE06 can overstate the gaps of such compounds, so either may be the nearer.", "The remaining notes are on the crystal's structure and ground state.", "Its volume ends 8% smaller than in the measured structure from which it began. The calculation leaves out thermal and zero-point expansion.", "The magnetic order is undecided, since the lowest states are too close to rank with confidence.", "The gap depends on the order: in r²SCAN+rVV10 and on the same k-points, another state, with opposed spins and no net moment, has a gap that is 0.06 eV wider."]}, "run_times": {"this_property": ["r²SCAN+rVV10 single point with band energies, 4 runs (34 atoms, 144 k-points, spin-polarised): from 29 s (bands at 95 k-points) to 77 s (bands at 320 k-points) on 16 vCPUs (AMD EPYC), summing to 3.7 min.", "BoltzTraP2, band interpolation and Boltzmann transport (34 atoms, 3 bands, 146 irreducible k-points): 2 s on 4 vCPUs (AMD EPYC).", "Together these used 59 vCPU-minutes."]}}